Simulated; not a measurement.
{"material": "amorphous Hf₆₃Al₃₇ oxide", "nominal_atomic_percent": {"Al": 13.14, "Hf": 22.38, "O": 64.48}, "how_its_cells_were_made": "The learned potential PET-MAD-S 1.6 cooled 6 melts of about 101 atoms (starting temperature 3900 to 4400 K) at 86 to 96 K/ps, with its pressure corrected to DFT's, to 45% of their starting temperature, and then to 300 K in a few ps. VASP, in r²SCAN+rVV10 without spin, then relaxed each glass's atoms and volume at 0 K. Springs kept the hot anions from pairing. So fast a quench leaves more disorder than a real glass has, and the composition may really crystallise or unmix.", "cell": "Number 4 of 6. One cell's values scatter about the glass's.", "atoms_in_the_cell": {"Al": 12, "Hf": 22, "O": 62}, "structure": {"method": "A learned potential's quench, last relaxed in r²SCAN+rVV10 by our DFT code.", "cubic_cell_side_angstrom": 10.524, "positions_angstrom": {"Al": [[1.68, 7.87, 6.37], [9.09, 4.99, 6.89], [4.22, 2.09, 1.46], [9.79, 7.93, 8.36], [1.88, 0.14, 1.82], [3.44, 6.35, 4.16], [7.31, 1.6, 0.93], [1.5, 2.87, 3.12], [5.85, 1.76, 5.5], [1.24, 4.87, 5.59], [9.6, 3.78, 1.34], [5.35, 6.49, 0.41]], "Hf": [[7.11, 9.73, 5.26], [8.39, 6.49, 2.16], [0.55, 10.49, 4.64], [5.4, 2.27, 8.81], [8.79, 9.97, 2.23], [3.34, 5.7, 8.09], [2.46, 5.14, 0.94], [1.48, 7.77, 2.6], [6.91, 9.39, 10.24], [4.8, 9.3, 2.32], [8.49, 2.73, 4.02], [4.21, 9.89, 7.61], [2.27, 8.18, 9.9], [10.14, 2.22, 6.92], [10.19, 0.26, 9.44], [1.9, 2.55, 10.02], [6.92, 7.22, 7.89], [2.84, 2.42, 6.19], [9.47, 7.51, 4.96], [5.96, 4.48, 2.73], [5.69, 4.61, 6.1], [8.04, 4.62, 9.56]], "O": [[8.03, 4.26, 2.58], [6.42, 6.23, 1.87], [9.79, 1.39, 4.99], [1.4, 0.96, 6.16], [8.14, 8.33, 1.28], [9.14, 3.62, 5.71], [3.19, 9.75, 9.28], [3.07, 8.93, 6.43], [5.72, 0.11, 6.37], [4.24, 2.04, 4.89], [2.71, 4.39, 9.5], [9.19, 3.72, 8.17], [0.75, 3.85, 0.54], [8.71, 0.14, 0.23], [0.36, 8.89, 9.43], [5.34, 8.31, 0.69], [6.17, 3.9, 9.44], [6.72, 6.38, 9.74], [7.98, 6.55, 4.13], [5.75, 8.84, 8.5], [7.81, 8.12, 6.26], [0.77, 1.8, 8.64], [9.14, 5.39, 0.6], [10.33, 3.3, 2.9], [4.44, 5.11, 1.3], [6.15, 2.76, 6.94], [4.86, 5.37, 4.31], [5.87, 2.63, 1.73], [1.23, 3.72, 6.93], [7.34, 5.37, 6.89], [3.79, 1.41, 7.7], [2.0, 3.65, 4.58], [2.5, 9.05, 1.31], [3.78, 6.68, 9.9], [10.48, 8.34, 6.78], [9.08, 6.3, 8.26], [8.42, 2.93, 0.25], [9.23, 0.66, 7.78], [2.77, 3.1, 1.85], [1.9, 7.11, 8.09], [6.05, 9.07, 3.83], [3.91, 2.09, 10.26], [0.33, 9.74, 2.43], [1.09, 8.41, 4.65], [5.07, 6.37, 7.26], [2.21, 5.83, 2.96], [8.47, 1.42, 2.38], [6.48, 0.94, 9.78], [6.54, 3.51, 4.52], [7.27, 1.14, 4.68], [3.56, 7.94, 3.37], [1.6, 1.1, 3.35], [8.27, 8.64, 8.93], [9.02, 9.5, 4.28], [1.38, 6.83, 0.74], [6.57, 10.44, 1.56], [10.32, 5.83, 5.8], [3.75, 0.51, 2.05], [1.12, 0.91, 0.45], [3.9, 4.07, 6.98], [10.14, 7.13, 2.99], [2.45, 6.23, 5.71]]}}, "density": {"method": "The volume that VASP's r²SCAN+rVV10 gave after the learned potential's quench.", "known_error": "It was 4% from the measured density (root mean square) in 45 oxide glasses and dense films.", "g_per_cm3": 7.47}, "thermal_conductivity": {"method": "Calculated by the harmonic theory of Allen and Feldman, in r²SCAN+rVV10 without spin, by our plane-wave PAW DFT code. That relaxed the cell's atoms again at its volume, to 0.003 eV/Å, and found its force constants by perturbation theory, at 500 eV and Γ. They were interpolated to 4×4×4 wavevectors, with the long-ranged forces of the Born charges. A mode's diffusivity sums its couplings to the others by the heat flux, and we gave that sum's delta function a Gaussian's standard deviation of 1.3 meV, which is four spacings of the lower half of the modes. The modes have Bose–Einstein statistics, and the structure is frozen at every temperature. Anharmonicity, the long free paths of sound waves, any electrons' heat and a film's interfaces are left out.", "known_error": "It usually reads low, and it failed its check on films. For about 55 bulk oxide glasses at room temperature, it gave a median 0.8 of the measured value, and 0.65 to 1.1 for eight in ten. About a quarter of those were measured as diffusivities, which we multiplied by our own heat capacities. For 19 oxide and nitride films the median was 0.8 too, but that range was 0.5 to 1.6, and it predicted the changes between one laboratory's films no better than assuming none. In–Zn and In–Ga–Zn oxides read 0.45 to 0.75, and no oxide of Hf or Zr could be checked. Other temperatures are nearly unchecked, and the cold values can be much lower still, as Si₃N₄'s was at 100 K.", "at_300_k_w_per_m_k": 0.781, "along_x_y_and_z_at_300_k_w_per_m_k": [0.795, 0.796, 0.752], "by_temperature_w_per_m_k": {"100 K": 0.358, "150 K": 0.504, "200 K": 0.622, "250 K": 0.713, "300 K": 0.781, "400 K": 0.87, "500 K": 0.921, "600 K": 0.953}}, "dielectric_response": {"method": "Perturbation theory in r²SCAN+rVV10 by our DFT code, on a shifted 2×2×2 mesh, with the ions' part from the harmonic modes at Γ. One soft mode can dominate that part in a cell.", "known_error": "These weren't themselves checked against measurements. In 356 oxide cells both constants were a median 2% above those of a method in VASP, whose static constant erred by about 25% against measured oxides. That one was 1.6 to 1.8 times too high for five of nine films with much La or Zr, and only 0.4 to 0.6 of the four highest measured constants, those of Nb₂O₅, SrTa₂O₆, LaLuO₃ and a bismuth borate.", "electronic_dielectric_constant": 3.79, "static_dielectric_constant": 13.6, "mean_born_charges_e": {"Al": 2.99, "Hf": 4.77, "O": -2.27}}, "run_times": ["r²SCAN+rVV10 relaxation, perturbation theory with a field and Allen–Feldman sums in our DFT code (96 atoms): 706 s on 16 vCPUs (AMD EPYC)."]}